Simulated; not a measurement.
{"formula": "In2Sn5", "space_group": "R-3m", "property": "optical response and colour of a metal", "method": {"name": "r²SCAN", "program": "dft", "known_error": "In our tests on 21 metals, its reflectance near 633 nm missed the measured one by 4 percentage points in the median, but by 19 to 28 in copper, TiN and AuAl₂, and in an earlier test by 38 in VN."}, "notes": ["The spectrum is that of independent particles, without local fields or spin–orbit coupling. The free electrons' damping isn't calculated, but taken as 0.1 eV. The transitions between bands are smeared by 0.1 eV, and their lifetimes, which would smooth peaks and dips, are left out.", "A reflectance is a flat surface's at normal incidence, and the colour is that of its mirror reflection in daylight. They and ε are means over polarisations. The film is free-standing and has that mean ε, and the sunlight is AM1.5G. The sphere is far smaller than the wavelength, and a value for a range is a mean over photon energy. The dip is the lowest clear local minimum from 390 to 750 nm, and its place is only rough.", "The lowest plasmon is taken as the first energy at which ε₁ rises through zero with an ε₂ under 2, or under 5 if that zero is sharp. The strongest peak of energy loss can lie far higher. Over 8 eV ε₁ often grazes zero, so the plasmon can be many eV wide, and another zero could have counted. Its energy hasn't been tested against measurement.", "The remaining notes are on the crystal's structure and ground state.", "r²SCAN puts grey tin, the reference for Sn, about 0.1 eV per atom too far below white tin, the metal (against the real difference in Mehl et al., arXiv:2010.07168). So a metal's formation energy can be about 0.1 eV too high for each Sn atom, as our fit to measured intermetallics also finds, with a wide scatter. That changes its energy above the hull only where elemental Sn is a competing phase."], "structure": {"cell": {"a": 5.339, "c": 22.969}, "sites": [["In", "6c", 0, 0, 0.1417], ["Sn", "3a", 0, 0, 0], ["Sn", "6c", 0, 0, 0.2848], ["Sn", "6c", 0, 0, 0.4248]], "relaxed_in": "r²SCAN", "starting_structure": "a calculated one from the Alexandria database"}, "values": {"unscreened_plasma_energy_of_free_electrons_eV": 9.24, "least_unscreened_plasma_energy_over_polarisations_eV": 8.66, "polarisation_of_plasmon_and_onset": "none, as they are those of the mean ε", "lowest_plasmon_eV": 12.72, "interband_onset_eV": null, "reflectance_percent": {"450 nm": 89, "550 nm": 87, "633 nm": 84, "650 nm": 85}, "permittivity_at_633_nm": {"ε1": -37, "ε2": 25}, "dip_in_reflectance": {"wavelength_nm": 620, "reflectance_percent": 84}, "interband_ε2": {"0.5 eV": 145, "0.75 eV": 74, "1 eV": 56, "1.25 eV": 39, "1.5 eV": 31, "2 eV": 24, "3 eV": 5.5, "5 eV": 1.3}, "plasmonic_quality_−ε1/ε2_at_633_nm": 1.5, "colour_CIELAB": {"L*": 95, "a*": -1, "b*": -2, "C*": 2}, "sunlight_absorbed_by_an_opaque_piece_percent": 11, "daylight_through_a_10_nm_film_percent": 10, "width_of_hyperbolic_range_eV": 0.0, "absorption_of_a_small_sphere_in_water_um2_per_um3": {"400 to 700 nm": 3.7, "700 to 1350 nm": 1.0}, "mean_interband_ε2_from_800_to_2500_nm": 61}, "ground_state": {"method": "r²SCAN", "program": "dft", "energy_above_hull_meV_per_atom": 179, "magnetic_order": "none"}, "notes_on_the_results": {"notes": ["The free electrons' plasma energy is 9.24 eV (9.5 across c and 8.7 along c). With the transitions between bands, the lowest plasmon lies at 12.72 eV, where the mean ε₁ rises through zero and ε₂, with the free electrons' part, is 0.15.", "The mean ε₂ of the transitions between bands is already over 1 at 0.3 eV, the lowest energy that is looked at, so no onset is given. A clear window, in which it stays under 1 just above the plasmon, is looked for only where the plasmon lies under 5 eV.", "At 633 nm, depending on the polarisation, it reflects 86% across c and 80% along c, a contrast of 6 points.", "The absorption of a small sphere of it in water has no strong, clear peak between 0.5 and 5 eV, but rises to 76 μm² per μm³ by 5 eV. The sphere's plasmon needs ε₁ near −3.5 and a small ε₂."]}, "run_times": {"this_property": ["r²SCAN single point with independent-particle optics (7 atoms, 320 k-points, 105 bands, k·p interpolation between the k-points): 88 s on 4 vCPUs (AMD EPYC)."]}}